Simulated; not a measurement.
{"material": "monolayer GaTe on Co(10-10)", "family": "contacts to monolayer semiconductors", "design": {"channel": "GaTe", "contact": "Co", "face": "(10-10)"}, "system": "monolayer GaTe on Co(10-10)", "channel": "GaTe", "contact": "Co", "contact_structure": "hcp", "contact_face": "(10-10)", "method": "One unstrained sheet on a slab of the contact, relaxed in r²SCAN+rVV10 by our DFT code, with 0.1 eV of Gaussian smearing, from a structure that the learned potential PET-MAD had chosen and relaxed. The free sheet's HSE06 band edges, with spin–orbit shifts from r²SCAN in VASP, are placed by the electrostatic potential at the sheet's innermost atoms. The values are the cells' weighted mean.", "check_against_measurements": {"summary": "Against published spectra of 18 monolayers on clean conductors (such as those of Bruix et al.), hole barriers were 0.20 eV off (root mean square, and 0.64 at worst), and the change from one channel to another 0.13 eV off, while three monolayer transistors' electron barriers (Xing et al. and Liu et al.) were 0.16 to 0.63 eV under the calculated ones. The change from one contact to another is much less sure: in those spectra it was 0.23 eV off, no better than predicting no change (0.20), and in devices, mostly of thicker flakes that were calculated as one sheet, it was 0.34 eV off against 0.42, a gain that rests on one laboratory's series, with only 5 of 14 large calculated changes measured at half their size or more. One more measured contact gave no result, as its relaxation didn't settle. A later comparison, with one spectrum each of MoSSe, WSSe, PtTe₂, phosphorene, arsenene and PbI₂ (such as that of Sakano et al.), was worse: their hole barriers were 0.38 eV off (0.73 for phosphorene), and a change of channel 0.41 eV, against 0.73 for predicting none. Beyond those, only the dichalcogenides of Mo and W, PtSe₂, InSe and GaSe were compared. The other properties, the metallic compounds and most of the other contacts weren't.", "properties": {"electron barrier": {"bar": "missed, with an error of 0.23 eV in a change of contact in spectra, against 0.20 for predicting no change, though it met the bar in devices and, over all the spectra, for a change of channel", "least_change_taken_as_resolved": "0.45 eV"}, "hole barrier": {"bar": "missed, with an error of 0.23 eV in a change of contact in spectra, against 0.20 for predicting no change, though it met the bar in devices and, over all the spectra, for a change of channel", "least_change_taken_as_resolved": "0.45 eV"}}, "failed": {"a barrier's change between two contacts, against spectra": "an error in a change of 0.23 eV, against a bar of 0.40 and 0.20 for predicting no change, though it beat that against devices"}}, "limits": "This is an ideal, clean and static contact to an undoped sheet, unlike a metal that is evaporated straight onto one. The free sheet's edges are moved rigidly, which leaves out the contact's screening of the gap and the mixing of their states. Barriers read from transistors can be far lower. Only pure Fe, Co and Ni have spin, and no charge density wave is looked for, though a contact's free top layer can relax into one. The sheet can shift one thin slab's work function by up to about 0.3 eV.", "caution": "Some of these results are doubtful; see the notes after them.", "definitions": "The electron barrier is the sheet's conduction edge less the Fermi level, and the hole barrier the Fermi level less its valence edge. The spacing is between the two facing planes of atoms. The work of separation parts the two without letting either relax.", "free_sheet": {"structure": "GaSe type", "lattice_A": [4.064, 4.064], "ionisation_energy_eV": 5.626, "electron_affinity_eV": 3.504}, "values": {"electron_barrier_eV": 0.632, "hole_barrier_eV": 1.49, "work_function_of_slab_underside_eV": 4.819, "vacuum_level_change_on_adding_sheet_eV": -0.65, "rigid_work_of_separation_J_per_m2": 1.038, "spacing_between_outer_planes_A": 2.257}, "cells": [{"contact_thickness": "8 planes", "contact_strains": [0.011, -0.0069], "area_A2": 128.72, "weight": 0.5, "values": {"electron_barrier_eV": 0.616, "hole_barrier_eV": 1.506, "work_function_of_slab_underside_eV": 4.844, "vacuum_level_change_on_adding_sheet_eV": -0.691, "rigid_work_of_separation_J_per_m2": 1.017, "spacing_between_outer_planes_A": 2.263}, "largest_force_eV_per_A": 0.031, "structure_from_learned_potential": {"cell_A": [[-2.032, 10.558, 0.0], [-12.192, 0.0, 0.0], [0.0, 0.0, 27.853]], "symbols": ["Ga", "Ga", "Te", "Te", "Ga", "Ga", "Te", "Te", "Ga", "Ga", "Te", "Te", "Ga", "Ga", "Te", "Te", "Ga", "Ga", "Te", "Te", "Ga", "Ga", "Te", "Te", "Ga", "Ga", "Te", "Te", "Ga", "Ga", "Te", "Te", "Ga", "Ga", "Te", "Te", "Co", "Co", "Co", "Co", "Co", "Co", "Co", "Co", "Co", "Co", "Co", "Co", "Co", "Co", "Co", "Co", "Co", "Co", "Co", "Co", "Co", "Co", "Co", "Co", "Co", "Co", "Co", "Co", "Co", "Co", "Co", "Co", "Co", "Co", "Co", "Co", "Co", "Co", "Co", "Co", "Co", "Co", "Co", "Co", "Co", "Co", "Co", "Co", "Co", "Co", "Co", "Co", "Co", "Co", "Co", "Co", "Co", "Co", "Co", "Co", "Co", "Co", "Co", "Co", "Co", "Co", "Co", "Co", "Co", "Co", "Co", "Co", "Co", "Co", "Co", "Co", "Co", "Co", "Co", "Co", "Co", "Co", "Co", "Co", "Co", "Co", "Co", "Co", "Co", "Co", "Co", "Co", "Co", "Co", "Co", "Co", "Co", "Co", "Co", "Co", "Co", "Co", "Co", "Co"], "positions_A": [[-8.751, 0.583, 19.457], [-8.673, 0.578, 16.964], [-8.709, 2.887, 20.853], [-8.738, 2.942, 15.606], [-10.712, 4.086, 19.588], [-10.746, 3.968, 17.153], [-10.779, 6.441, 20.841], [-10.791, 6.356, 15.877], [-12.799, 7.623, 19.544], [-12.767, 7.656, 17.103], [-12.807, 9.972, 20.782], [-12.682, 9.877, 15.536], [-4.671, 0.557, 19.499], [-4.664, 0.535, 17.023], [-4.646, 2.903, 20.804], [-4.741, 2.851, 15.662], [-6.695, 4.045, 19.541], [-6.746, 3.988, 17.093], [-6.716, 6.427, 20.774], [-6.721, 6.418, 16.016], [-8.768, 7.635, 19.555], [-8.793, 7.643, 17.123], [-8.754, 9.981, 20.799], [-8.707, 9.878, 15.605], [-0.636, 0.51, 19.432], [-0.578, 0.409, 16.948], [-0.596, 2.875, 20.741], [-0.589, 2.862, 15.842], [-2.627, 4.09, 19.506], [-2.726, 4.042, 17.049], [-2.642, 6.437, 20.801], [-2.661, 6.502, 15.885], [-4.674, 7.65, 19.565], [-4.685, 7.695, 17.134], [-4.681, 9.975, 20.842], [-4.737, 9.904, 15.576], [-10.339, 9.74, 13.654], [-6.413, 8.923, 13.625], [-2.499, 8.088, 13.615], [-10.762, 7.304, 13.59], [-6.86, 6.494, 13.6], [-2.973, 5.68, 13.587], [-11.265, 4.901, 13.614], [-7.354, 4.072, 13.608], [-3.397, 3.259, 13.614], [-11.766, 2.456, 13.627], [-7.816, 1.624, 13.609], [-3.883, 0.82, 13.622], [0.005, 0.009, 13.638], [-8.132, 10.558, 13.104], [-4.197, 9.732, 13.099], [-12.498, 8.92, 13.09], [-8.586, 8.119, 13.054], [-4.689, 7.306, 13.037], [-12.969, 6.497, 13.039], [-9.057, 5.689, 13.047], [-5.158, 4.873, 13.052], [-1.251, 4.078, 13.061], [-9.564, 3.257, 13.1], [-5.62, 2.444, 13.109], [-1.716, 1.623, 13.047], [-10.015, 0.824, 13.052], [-8.05, 0.406, 11.631], [-6.174, 10.152, 11.631], [-2.266, 9.34, 11.631], [-10.55, 8.528, 11.631], [-6.643, 7.716, 11.631], [-2.735, 6.903, 11.631], [-11.019, 6.091, 11.631], [-7.112, 5.279, 11.631], [-3.204, 4.467, 11.631], [-11.488, 3.655, 11.631], [-7.581, 2.843, 11.631], [-3.673, 2.03, 11.631], [-11.957, 1.218, 11.631], [-5.861, 1.218, 11.013], [-1.954, 0.406, 11.013], [-12.27, 10.152, 11.013], [-8.362, 9.34, 11.013], [-4.455, 8.528, 11.013], [-12.739, 7.716, 11.013], [-8.831, 6.903, 11.013], [-4.924, 6.091, 11.013], [-1.016, 5.279, 11.013], [-9.3, 4.467, 11.013], [-5.392, 3.655, 11.013], [-1.485, 2.843, 11.013], [-9.769, 2.03, 11.013], [-7.815, 1.624, 9.57], [-3.908, 0.812, 9.57], [-2.032, 10.558, 9.57], [-10.316, 9.746, 9.57], [-6.408, 8.934, 9.57], [-2.501, 8.122, 9.57], [-10.785, 7.31, 9.57], [-6.877, 6.497, 9.57], [-2.97, 5.685, 9.57], [-11.254, 4.873, 9.57], [-7.346, 4.061, 9.57], [-3.439, 3.249, 9.57], [-11.723, 2.436, 9.57], [-5.627, 2.436, 8.961], [-1.719, 1.624, 8.961], [-10.003, 0.812, 8.961], [-8.128, 10.558, 8.961], [-4.22, 9.746, 8.961], [-12.504, 8.934, 8.961], [-8.597, 8.122, 8.961], [-4.689, 7.31, 8.961], [-12.973, 6.497, 8.961], [-9.066, 5.685, 8.961], [-5.158, 4.873, 8.961], [-1.25, 4.061, 8.961], [-9.534, 3.249, 8.961], [-7.581, 2.843, 7.498], [-3.673, 2.03, 7.498], [-11.957, 1.218, 7.498], [-8.05, 0.406, 7.498], [-6.174, 10.152, 7.498], [-2.266, 9.34, 7.498], [-10.55, 8.528, 7.498], [-6.643, 7.716, 7.498], [-2.735, 6.903, 7.498], [-11.019, 6.091, 7.498], [-7.112, 5.279, 7.498], [-3.204, 4.467, 7.498], [-11.488, 3.655, 7.498], [-5.392, 3.655, 7.0], [-1.485, 2.843, 7.0], [-9.769, 2.03, 7.0], [-5.861, 1.218, 7.0], [-1.954, 0.406, 7.0], [-12.27, 10.152, 7.0], [-8.362, 9.34, 7.0], [-4.455, 8.528, 7.0], [-12.739, 7.716, 7.0], [-8.831, 6.903, 7.0], [-4.924, 6.091, 7.0], [-1.016, 5.279, 7.0], [-9.3, 4.467, 7.0]]}, "structure_after_dft": {"cell_A": [[-2.032, 10.558, 0.0], [-12.192, 0.0, 0.0], [0.0, 0.0, 27.853]], "symbols": ["Ga", "Ga", "Te", "Te", "Ga", "Ga", "Te", "Te", "Ga", "Ga", "Te", "Te", "Ga", "Ga", "Te", "Te", "Ga", "Ga", "Te", "Te", "Ga", "Ga", "Te", "Te", "Ga", "Ga", "Te", "Te", "Ga", "Ga", "Te", "Te", "Ga", "Ga", "Te", "Te", "Co", "Co", "Co", "Co", "Co", "Co", "Co", "Co", "Co", "Co", "Co", "Co", "Co", "Co", "Co", "Co", "Co", "Co", "Co", "Co", "Co", "Co", "Co", "Co", "Co", "Co", "Co", "Co", "Co", "Co", "Co", "Co", "Co", "Co", "Co", "Co", "Co", "Co", "Co", "Co", "Co", "Co", "Co", "Co", "Co", "Co", "Co", "Co", "Co", "Co", "Co", "Co", "Co", "Co", "Co", "Co", "Co", "Co", "Co", "Co", "Co", "Co", "Co", "Co", "Co", "Co", "Co", "Co", "Co", "Co", "Co", "Co", "Co", "Co", "Co", "Co", "Co", "Co", "Co", "Co", "Co", "Co", "Co", "Co", "Co", "Co", "Co", "Co", "Co", "Co", "Co", "Co", "Co", "Co", "Co", "Co", "Co", "Co", "Co", "Co", "Co", "Co", "Co", "Co"], "positions_A": [[-8.702, 0.556, 19.729], [-8.6, 0.509, 17.238], [-8.648, 2.884, 21.064], [-8.591, 2.899, 15.886], [-10.65, 4.062, 19.787], [-10.639, 3.975, 17.338], [-10.732, 6.428, 20.992], [-10.719, 6.364, 16.061], [-12.76, 7.622, 19.728], [-12.744, 7.644, 17.276], [-12.754, 9.934, 21.028], [-12.647, 9.875, 15.736], [-4.64, 0.542, 19.747], [-4.56, 0.434, 17.264], [-4.583, 2.877, 21.065], [-4.546, 2.825, 15.986], [-6.611, 4.035, 19.8], [-6.6, 3.967, 17.356], [-6.654, 6.421, 20.985], [-6.644, 6.366, 16.157], [-8.699, 7.622, 19.756], [-8.691, 7.637, 17.315], [-8.704, 9.947, 21.034], [-8.639, 9.867, 15.775], [-0.582, 0.515, 19.749], [-0.468, 0.387, 17.28], [-0.499, 2.874, 21.029], [-0.477, 2.802, 16.067], [-2.546, 4.045, 19.815], [-2.553, 3.978, 17.375], [-2.586, 6.429, 20.996], [-2.601, 6.367, 16.09], [-4.622, 7.634, 19.763], [-4.614, 7.651, 17.32], [-4.646, 9.944, 21.06], [-4.577, 9.879, 15.764], [-10.324, 9.738, 13.702], [-6.415, 8.933, 13.684], [-2.505, 8.105, 13.68], [-10.787, 7.297, 13.676], [-6.871, 6.489, 13.684], [-2.97, 5.693, 13.671], [-11.265, 4.889, 13.677], [-7.373, 4.064, 13.688], [-3.456, 3.256, 13.687], [-11.761, 2.456, 13.695], [-7.819, 1.626, 13.667], [-3.889, 0.819, 13.687], [0.017, -0.01, 13.691], [-8.129, 10.559, 13.067], [-4.213, 9.734, 13.079], [-12.503, 8.913, 13.05], [-8.603, 8.104, 13.02], [-4.698, 7.293, 13.007], [-12.976, 6.488, 13.014], [-9.057, 5.681, 13.016], [-5.158, 4.875, 13.018], [-1.262, 4.079, 13.024], [-9.558, 3.257, 13.049], [-5.634, 2.436, 13.032], [-1.725, 1.638, 13.009], [-10.017, 0.839, 13.023], [-8.05, 0.406, 11.613], [-6.174, 10.152, 11.613], [-2.266, 9.34, 11.613], [-10.55, 8.528, 11.613], [-6.643, 7.716, 11.613], [-2.735, 6.903, 11.613], [-11.019, 6.091, 11.613], [-7.112, 5.279, 11.613], [-3.204, 4.467, 11.613], [-11.488, 3.655, 11.613], [-7.581, 2.843, 11.613], [-3.673, 2.03, 11.613], [-11.957, 1.218, 11.613], [-5.861, 1.218, 10.925], [-1.954, 0.406, 10.925], [-12.27, 10.152, 10.925], [-8.362, 9.34, 10.925], [-4.455, 8.528, 10.925], [-12.739, 7.716, 10.925], [-8.831, 6.903, 10.925], [-4.924, 6.091, 10.925], [-1.016, 5.279, 10.925], [-9.3, 4.467, 10.925], [-5.392, 3.655, 10.925], [-1.485, 2.843, 10.925], [-9.769, 2.03, 10.925], [-7.815, 1.624, 9.468], [-3.908, 0.812, 9.468], [-2.032, 10.558, 9.468], [-10.316, 9.746, 9.468], [-6.408, 8.934, 9.468], [-2.501, 8.122, 9.468], [-10.785, 7.31, 9.468], [-6.877, 6.497, 9.468], [-2.97, 5.685, 9.468], [-11.254, 4.873, 9.468], [-7.346, 4.061, 9.468], [-3.439, 3.249, 9.468], [-11.723, 2.436, 9.468], [-5.627, 2.436, 8.778], [-1.719, 1.624, 8.778], [-10.003, 0.812, 8.778], [-8.128, 10.558, 8.778], [-4.22, 9.746, 8.778], [-12.504, 8.934, 8.778], [-8.597, 8.122, 8.778], [-4.689, 7.31, 8.778], [-12.973, 6.497, 8.778], [-9.066, 5.685, 8.778], [-5.158, 4.873, 8.778], [-1.25, 4.061, 8.778], [-9.534, 3.249, 8.778], [-7.581, 2.843, 7.337], [-3.673, 2.03, 7.337], [-11.957, 1.218, 7.337], [-8.05, 0.406, 7.337], [-6.174, 10.152, 7.337], [-2.266, 9.34, 7.337], [-10.55, 8.528, 7.337], [-6.643, 7.716, 7.337], [-2.735, 6.903, 7.337], [-11.019, 6.091, 7.337], [-7.112, 5.279, 7.337], [-3.204, 4.467, 7.337], [-11.488, 3.655, 7.337], [-5.392, 3.655, 6.733], [-1.485, 2.843, 6.733], [-9.769, 2.03, 6.733], [-5.861, 1.218, 6.733], [-1.954, 0.406, 6.733], [-12.27, 10.152, 6.733], [-8.362, 9.34, 6.733], [-4.455, 8.528, 6.733], [-12.739, 7.716, 6.733], [-8.831, 6.903, 6.733], [-4.924, 6.091, 6.733], [-1.016, 5.279, 6.733], [-9.3, 4.467, 6.733]]}}, {"contact_thickness": "10 planes", "contact_strains": [0.011, -0.0069], "area_A2": 128.72, "weight": 0.5, "values": {"electron_barrier_eV": 0.648, "hole_barrier_eV": 1.474, "work_function_of_slab_underside_eV": 4.794, "vacuum_level_change_on_adding_sheet_eV": -0.609, "rigid_work_of_separation_J_per_m2": 1.059, "spacing_between_outer_planes_A": 2.252}, "largest_force_eV_per_A": 0.038, "structure_from_learned_potential": {"cell_A": [[-2.032, 10.558, 0.0], [-12.192, 0.0, 0.0], [0.0, 0.0, 29.941]], "symbols": ["Ga", "Ga", "Te", "Te", "Ga", "Ga", "Te", "Te", "Ga", "Ga", "Te", "Te", "Ga", "Ga", "Te", "Te", "Ga", "Ga", "Te", "Te", "Ga", "Ga", "Te", "Te", "Ga", "Ga", "Te", "Te", "Ga", "Ga", "Te", "Te", "Ga", "Ga", "Te", "Te", "Co", "Co", "Co", "Co", "Co", "Co", "Co", "Co", "Co", "Co", "Co", "Co", "Co", "Co", "Co", "Co", "Co", "Co", "Co", "Co", "Co", "Co", "Co", "Co", "Co", "Co", "Co", "Co", "Co", "Co", "Co", "Co", "Co", "Co", "Co", "Co", "Co", "Co", "Co", "Co", "Co", "Co", "Co", "Co", "Co", "Co", "Co", "Co", "Co", "Co", "Co", "Co", "Co", "Co", "Co", "Co", "Co", "Co", "Co", "Co", "Co", "Co", "Co", "Co", "Co", "Co", "Co", "Co", "Co", "Co", "Co", "Co", "Co", "Co", "Co", "Co", "Co", "Co", "Co", "Co", "Co", "Co", "Co", "Co", "Co", "Co", "Co", "Co", "Co", "Co", "Co", "Co", "Co", "Co", "Co", "Co", "Co", "Co", "Co", "Co", "Co", "Co", "Co", "Co", "Co", "Co", "Co", "Co", "Co", "Co", "Co", "Co", "Co", "Co", "Co", "Co", "Co", "Co", "Co", "Co", "Co", "Co", "Co", "Co", "Co", "Co", "Co", "Co", "Co", "Co"], "positions_A": [[-14.055, 6.548, 21.667], [-14.077, 6.553, 19.237], [-14.115, 8.899, 22.923], [-14.142, 8.948, 17.947], [-16.142, 10.089, 21.639], [-16.155, 10.15, 19.202], [-16.149, 12.41, 22.93], [-16.204, 12.37, 17.666], [-18.172, 13.539, 21.582], [-18.214, 13.486, 19.106], [-18.127, 15.892, 22.887], [-18.111, 15.904, 17.952], [-9.962, 6.534, 21.678], [-9.978, 6.459, 19.243], [-10.062, 8.891, 22.909], [-10.105, 8.829, 17.967], [-12.098, 10.078, 21.622], [-12.077, 10.164, 19.172], [-12.072, 12.407, 22.908], [-11.993, 12.363, 17.55], [-14.115, 13.501, 21.554], [-14.08, 13.39, 19.072], [-14.053, 15.872, 22.856], [-14.046, 15.864, 18.02], [-5.951, 6.497, 21.643], [-5.979, 6.462, 19.208], [-5.994, 8.877, 22.861], [-6.017, 8.875, 18.083], [-8.045, 10.09, 21.635], [-8.087, 10.101, 19.197], [-8.023, 12.421, 22.906], [-8.013, 12.307, 17.62], [-10.056, 13.569, 21.561], [-9.997, 13.543, 19.057], [-9.996, 15.888, 22.941], [-10.004, 15.955, 17.768], [-10.279, 9.73, 15.674], [-6.371, 8.922, 15.682], [-2.494, 8.111, 15.674], [-10.787, 7.33, 15.688], [-6.874, 6.5, 15.686], [-2.988, 5.697, 15.689], [-11.308, 4.902, 15.699], [-7.354, 4.07, 15.686], [-3.423, 3.262, 15.693], [-11.704, 2.437, 15.732], [-7.824, 1.617, 15.751], [-3.914, 0.803, 15.707], [0.016, -0.039, 15.694], [-8.113, 10.552, 15.121], [-4.214, 9.744, 15.107], [-12.493, 8.926, 15.107], [-8.581, 8.118, 15.12], [-4.688, 7.308, 15.117], [-12.983, 6.505, 15.119], [-9.086, 5.692, 15.151], [-5.161, 4.87, 15.129], [-1.254, 4.062, 15.118], [-9.545, 3.262, 15.129], [-5.629, 2.444, 15.165], [-1.698, 1.61, 15.175], [-9.989, 0.791, 15.147], [-8.05, 0.406, 13.719], [-6.174, 10.152, 13.719], [-2.266, 9.34, 13.719], [-10.55, 8.528, 13.719], [-6.643, 7.716, 13.719], [-2.735, 6.903, 13.719], [-11.019, 6.091, 13.719], [-7.112, 5.279, 13.719], [-3.204, 4.467, 13.719], [-11.488, 3.655, 13.719], [-7.581, 2.843, 13.719], [-3.673, 2.03, 13.719], [-11.957, 1.218, 13.719], [-5.861, 1.218, 13.082], [-1.954, 0.406, 13.082], [-12.27, 10.152, 13.082], [-8.362, 9.34, 13.082], [-4.455, 8.528, 13.082], [-12.739, 7.716, 13.082], [-8.831, 6.903, 13.082], [-4.924, 6.091, 13.082], [-1.016, 5.279, 13.082], [-9.3, 4.467, 13.082], [-5.392, 3.655, 13.082], [-1.485, 2.843, 13.082], [-9.769, 2.03, 13.082], [-7.815, 1.624, 11.644], [-3.908, 0.812, 11.644], [-2.032, 10.558, 11.644], [-10.316, 9.746, 11.644], [-6.408, 8.934, 11.644], [-2.501, 8.122, 11.644], [-10.785, 7.31, 11.644], [-6.877, 6.497, 11.644], [-2.97, 5.685, 11.644], [-11.254, 4.873, 11.644], [-7.346, 4.061, 11.644], [-3.439, 3.249, 11.644], [-11.723, 2.436, 11.644], [-5.627, 2.436, 11.012], [-1.719, 1.624, 11.012], [-10.003, 0.812, 11.012], [-8.128, 10.558, 11.012], [-4.22, 9.746, 11.012], [-12.504, 8.934, 11.012], [-8.597, 8.122, 11.012], [-4.689, 7.31, 11.012], [-12.973, 6.497, 11.012], [-9.066, 5.685, 11.012], [-5.158, 4.873, 11.012], [-1.25, 4.061, 11.012], [-9.534, 3.249, 11.012], [-7.581, 2.843, 9.58], [-3.673, 2.03, 9.58], [-11.957, 1.218, 9.58], [-8.05, 0.406, 9.58], [-6.174, 10.152, 9.58], [-2.266, 9.34, 9.58], [-10.55, 8.528, 9.58], [-6.643, 7.716, 9.58], [-2.735, 6.903, 9.58], [-11.019, 6.091, 9.58], [-7.112, 5.279, 9.58], [-3.204, 4.467, 9.58], [-11.488, 3.655, 9.58], [-5.392, 3.655, 8.953], [-1.485, 2.843, 8.953], [-9.769, 2.03, 8.953], [-5.861, 1.218, 8.953], [-1.954, 0.406, 8.953], [-12.27, 10.152, 8.953], [-8.362, 9.34, 8.953], [-4.455, 8.528, 8.953], [-12.739, 7.716, 8.953], [-8.831, 6.903, 8.953], [-4.924, 6.091, 8.953], [-1.016, 5.279, 8.953], [-9.3, 4.467, 8.953], [-7.346, 4.061, 7.507], [-3.439, 3.249, 7.507], [-11.723, 2.436, 7.507], [-7.815, 1.624, 7.507], [-3.908, 0.812, 7.507], [-2.032, 10.558, 7.507], [-10.316, 9.746, 7.507], [-6.408, 8.934, 7.507], [-2.501, 8.122, 7.507], [-10.785, 7.31, 7.507], [-6.877, 6.497, 7.507], [-2.97, 5.685, 7.507], [-11.254, 4.873, 7.507], [-5.158, 4.873, 7.0], [-1.25, 4.061, 7.0], [-9.534, 3.249, 7.0], [-5.627, 2.436, 7.0], [-1.719, 1.624, 7.0], [-10.003, 0.812, 7.0], [-8.128, 10.558, 7.0], [-4.22, 9.746, 7.0], [-12.504, 8.934, 7.0], [-8.597, 8.122, 7.0], [-4.689, 7.31, 7.0], [-12.973, 6.497, 7.0], [-9.066, 5.685, 7.0]]}, "structure_after_dft": {"cell_A": [[-2.032, 10.558, 0.0], [-12.192, 0.0, 0.0], [0.0, 0.0, 29.941]], "symbols": ["Ga", "Ga", "Te", "Te", "Ga", "Ga", "Te", "Te", "Ga", "Ga", "Te", "Te", "Ga", "Ga", "Te", "Te", "Ga", "Ga", "Te", "Te", "Ga", "Ga", "Te", "Te", "Ga", "Ga", "Te", "Te", "Ga", "Ga", "Te", "Te", "Ga", "Ga", "Te", "Te", "Co", "Co", "Co", "Co", "Co", "Co", "Co", "Co", "Co", "Co", "Co", "Co", "Co", "Co", "Co", "Co", "Co", "Co", "Co", "Co", "Co", "Co", "Co", "Co", "Co", "Co", "Co", "Co", "Co", "Co", "Co", "Co", "Co", "Co", "Co", "Co", "Co", "Co", "Co", "Co", "Co", "Co", "Co", "Co", "Co", "Co", "Co", "Co", "Co", "Co", "Co", "Co", "Co", "Co", "Co", "Co", "Co", "Co", "Co", "Co", "Co", "Co", "Co", "Co", "Co", "Co", "Co", "Co", "Co", "Co", "Co", "Co", "Co", "Co", "Co", "Co", "Co", "Co", "Co", "Co", "Co", "Co", "Co", "Co", "Co", "Co", "Co", "Co", "Co", "Co", "Co", "Co", "Co", "Co", "Co", "Co", "Co", "Co", "Co", "Co", "Co", "Co", "Co", "Co", "Co", "Co", "Co", "Co", "Co", "Co", "Co", "Co", "Co", "Co", "Co", "Co", "Co", "Co", "Co", "Co", "Co", "Co", "Co", "Co", "Co", "Co", "Co", "Co", "Co", "Co"], "positions_A": [[-14.049, 6.536, 21.969], [-14.057, 6.481, 19.533], [-14.098, 8.921, 23.136], [-14.117, 8.848, 18.207], [-16.133, 10.116, 21.891], [-16.121, 10.125, 19.446], [-16.142, 12.423, 23.192], [-16.076, 12.352, 17.894], [-18.17, 13.574, 21.883], [-18.134, 13.428, 19.398], [-18.12, 15.913, 23.201], [-18.091, 15.856, 18.193], [-9.969, 6.543, 21.935], [-9.97, 6.457, 19.489], [-10.053, 8.916, 23.12], [-10.046, 8.835, 18.206], [-12.084, 10.113, 21.856], [-12.067, 10.153, 19.398], [-12.061, 12.415, 23.175], [-11.969, 12.343, 17.79], [-14.104, 13.561, 21.89], [-13.992, 13.414, 19.412], [-14.038, 15.92, 23.182], [-14.036, 15.852, 18.231], [-5.932, 6.519, 21.957], [-5.922, 6.448, 19.519], [-5.973, 8.91, 23.122], [-5.967, 8.832, 18.291], [-8.018, 10.114, 21.89], [-8.008, 10.114, 19.444], [-8.008, 12.428, 23.182], [-7.953, 12.308, 17.845], [-10.038, 13.602, 21.876], [-9.962, 13.479, 19.374], [-9.999, 15.932, 23.22], [-9.948, 15.918, 18.085], [-10.309, 9.732, 15.823], [-6.393, 8.926, 15.831], [-2.502, 8.126, 15.821], [-10.791, 7.32, 15.829], [-6.901, 6.502, 15.842], [-2.984, 5.692, 15.832], [-11.276, 4.888, 15.832], [-7.348, 4.071, 15.811], [-3.42, 3.26, 15.823], [-11.71, 2.423, 15.84], [-7.824, 1.623, 15.851], [-3.926, 0.817, 15.836], [-0.002, -0.019, 15.834], [-8.131, 10.538, 15.167], [-4.229, 9.728, 15.154], [-12.503, 8.919, 15.166], [-8.583, 8.116, 15.166], [-4.69, 7.307, 15.165], [-12.983, 6.511, 15.171], [-9.082, 5.696, 15.183], [-5.163, 4.879, 15.172], [-1.25, 4.082, 15.16], [-9.543, 3.28, 15.179], [-5.63, 2.45, 15.217], [-1.718, 1.611, 15.234], [-10.001, 0.779, 15.195], [-8.05, 0.406, 13.759], [-6.174, 10.152, 13.759], [-2.266, 9.34, 13.759], [-10.55, 8.528, 13.759], [-6.643, 7.716, 13.759], [-2.735, 6.903, 13.759], [-11.019, 6.091, 13.759], [-7.112, 5.279, 13.759], [-3.204, 4.467, 13.759], [-11.488, 3.655, 13.759], [-7.581, 2.843, 13.759], [-3.673, 2.03, 13.759], [-11.957, 1.218, 13.759], [-5.861, 1.218, 13.062], [-1.954, 0.406, 13.062], [-12.27, 10.152, 13.062], [-8.362, 9.34, 13.062], [-4.455, 8.528, 13.062], [-12.739, 7.716, 13.062], [-8.831, 6.903, 13.062], [-4.924, 6.091, 13.062], [-1.016, 5.279, 13.062], [-9.3, 4.467, 13.062], [-5.392, 3.655, 13.062], [-1.485, 2.843, 13.062], [-9.769, 2.03, 13.062], [-7.815, 1.624, 11.619], [-3.908, 0.812, 11.619], [-2.032, 10.558, 11.619], [-10.316, 9.746, 11.619], [-6.408, 8.934, 11.619], [-2.501, 8.122, 11.619], [-10.785, 7.31, 11.619], [-6.877, 6.497, 11.619], [-2.97, 5.685, 11.619], [-11.254, 4.873, 11.619], [-7.346, 4.061, 11.619], [-3.439, 3.249, 11.619], [-11.723, 2.436, 11.619], [-5.627, 2.436, 10.928], [-1.719, 1.624, 10.928], [-10.003, 0.812, 10.928], [-8.128, 10.558, 10.928], [-4.22, 9.746, 10.928], [-12.504, 8.934, 10.928], [-8.597, 8.122, 10.928], [-4.689, 7.31, 10.928], [-12.973, 6.497, 10.928], [-9.066, 5.685, 10.928], [-5.158, 4.873, 10.928], [-1.25, 4.061, 10.928], [-9.534, 3.249, 10.928], [-7.581, 2.843, 9.482], [-3.673, 2.03, 9.482], [-11.957, 1.218, 9.482], [-8.05, 0.406, 9.482], [-6.174, 10.152, 9.482], [-2.266, 9.34, 9.482], [-10.55, 8.528, 9.482], [-6.643, 7.716, 9.482], [-2.735, 6.903, 9.482], [-11.019, 6.091, 9.482], [-7.112, 5.279, 9.482], [-3.204, 4.467, 9.482], [-11.488, 3.655, 9.482], [-5.392, 3.655, 8.784], [-1.485, 2.843, 8.784], [-9.769, 2.03, 8.784], [-5.861, 1.218, 8.784], [-1.954, 0.406, 8.784], [-12.27, 10.152, 8.784], [-8.362, 9.34, 8.784], [-4.455, 8.528, 8.784], [-12.739, 7.716, 8.784], [-8.831, 6.903, 8.784], [-4.924, 6.091, 8.784], [-1.016, 5.279, 8.784], [-9.3, 4.467, 8.784], [-7.346, 4.061, 7.349], [-3.439, 3.249, 7.349], [-11.723, 2.436, 7.349], [-7.815, 1.624, 7.349], [-3.908, 0.812, 7.349], [-2.032, 10.558, 7.349], [-10.316, 9.746, 7.349], [-6.408, 8.934, 7.349], [-2.501, 8.122, 7.349], [-10.785, 7.31, 7.349], [-6.877, 6.497, 7.349], [-2.97, 5.685, 7.349], [-11.254, 4.873, 7.349], [-5.158, 4.873, 6.741], [-1.25, 4.061, 6.741], [-9.534, 3.249, 6.741], [-5.627, 2.436, 6.741], [-1.719, 1.624, 6.741], [-10.003, 0.812, 6.741], [-8.128, 10.558, 6.741], [-4.22, 9.746, 6.741], [-12.504, 8.934, 6.741], [-8.597, 8.122, 6.741], [-4.689, 7.31, 6.741], [-12.973, 6.497, 6.741], [-9.066, 5.685, 6.741]]}}], "notes_on_the_results": {"notes": ["in the second cell, the atoms of the sheet's lowest plane lie from 1.96 to 2.46 Å over the contact's top plane, and the barriers are means over places that differ by up to 0.13 eV", "the sheet is chemically bound, by over 1 J/m², so mixed states may lie in its gap, and the barriers only say where the free sheet's edges would lie"]}, "run_times": ["starting structure from the learned potential PET-MAD, 2 runs (140 to 166 atoms): 149 to 277 s each on 16 vCPUs (AMD EPYC, Intel Xeon).", "r²SCAN+rVV10 relaxation in our DFT code, 2 runs (140 to 166 atoms): 4,118 to 5,094 s each on 60 vCPUs (AMD EPYC).", "r²SCAN+rVV10 single point in our DFT code, 2 runs (140 to 166 atoms): 2,139 to 10,439 s each on 60 vCPUs (AMD EPYC, Intel Xeon).", "r²SCAN+rVV10 single points on the whole and its two parts in our DFT code, 2 runs (140 to 166 atoms): 1,675 to 2,559 s each on 60 vCPUs (AMD EPYC)."]}